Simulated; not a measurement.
{"formula": "Zn4TeSe2S", "space_group": "I-42m", "property": "quasiparticle band gap", "method": {"name": "G₀W₀ from r²SCAN, without phonons or spin–orbit coupling, but for the values that name the coupling", "program": "dft", "known_error": "In our tests on 16 semiconductors with heavy atoms, none an oxide, G₀W₀ from r²SCAN missed the measured band gap by 0.2 eV on average without spin–orbit coupling, and by 0.13 with it."}, "notes": ["For the gap with spin–orbit coupling, each band edge is moved as the coupling moves it in r²SCAN.", "The DFT code gives the quasiparticle levels, and our own scripts extrapolate them in plane waves and k-points and interpolate them onto a denser mesh of k-points."], "structure": {"cell": {"a": 5.711, "c": 11.396}, "sites": [["Zn", "8i", 0.2302, 0.2302, 0.3737], ["Te", "2a", 0, 0, 0], ["Se", "4d", 0, 0.5, 0.25], ["S", "2b", 0, 0, 0.5]], "relaxed_in": "r²SCAN", "starting_structure": "a calculated one from the Alexandria database"}, "values": {"band_gap_eV": 2.65, "gap_type": "direct", "valence_top_at": "Γ", "conduction_bottom_at": "Γ", "least_direct_gap_eV": 2.65, "numerical_error_eV": 0.06, "quasiparticle_weight_at_valence_top": 0.79, "quasiparticle_weight_at_conduction_bottom": 0.81, "gap_between_the_same_states_in_r²SCAN_eV": 1.88, "gap_between_the_same_states_with_bare_exchange_eV": 8.2, "band_gap_with_spin_orbit_eV": 2.52, "least_direct_gap_with_spin_orbit_eV": 2.52}, "ground_state": {"method": "r²SCAN", "program": "dft", "energy_above_hull_meV_per_atom": 22, "band_gap_eV": 1.88, "band_gap_with_spin_orbit_eV": 1.76, "magnetic_order": "none"}, "notes_on_the_results": {"notes": ["On 108 k-points, with the screening and the empty bands cut off at 100 eV, G₀W₀'s gap is an unconverged 2.68 eV. Extrapolating the mesh, from 32 and 108 points, changes that by 0.00 eV. Extrapolating the basis, by runs with harder PAW files and cutoffs of up to 260 eV on a coarser mesh, and by a remainder that is fitted to higher cutoffs in small cells, changes it by −0.03 eV. The numerical error is about ±0.06 eV, mostly from the basis."]}, "run_times": {"this_property": ["G₀W₀@r²SCAN quasiparticle energies with their ground state, 6 runs (8 atoms): from 10 s (4 k-points, 473 bands, 100 eV screening cutoff) to 91 s (4 k-points, 1,836 bands, 260 eV screening cutoff) on 4 vCPUs (AMD EPYC), summing to 3.2 min.", "G₀W₀@r²SCAN quasiparticle energies with their ground state (8 atoms, 108 k-points, 473 bands, 100 eV screening cutoff): 39 s on 16 vCPUs (AMD EPYC).", "r²SCAN single point with band energies, 2 runs (8 atoms, 75 k-points): 9 s (bands at 5 k-points) and 11 s (bands at 17 k-points) on 4 vCPUs (AMD EPYC).", "r²SCAN+SOC single point with band energies (8 atoms, 75 k-points, with a search for the band edges over many further k-points): 13 s on 16 vCPUs (AMD EPYC).", "Together these used 28 vCPU-minutes."]}}